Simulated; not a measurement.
{"formula": "TlV5S8", "space_group": "Cm", "property": "electric field gradients and quadrupole couplings", "method": {"name": "r²SCAN", "program": "dft", "known_error": "In our tests on 74 crystals, none a known magnet or with a U, 83 quadrupole couplings lay typically 10% from the measured ones, but small ones can be far off, and in four salts with nearly degenerate d orbitals Fe's Mössbauer splittings were mostly 1.6 to 3 times too large."}, "notes": ["The gradients are for atoms at rest. Vzz is the tensor's principal value of largest size. A coupling is the size of eQVzz/h, for the isotope's tabulated quadrupole moment Q (Stone, IAEA, INDC(NDS)-0833, 2021). A site's number counts its element's sites in the structure's order.", "Spin–orbit coupling is left out, which can move the gradients at and beside Tl. In our tests it moved some heavy elements' by next to nothing, and Bi's in Bi₂Se₃ by over half.", "We haven't compared a gradient at Tl with measurement, so the known error doesn't cover it.", "The gradients are those of the magnetic state, whose order, uneven filling of the orbitals or slight distortion can give a site a gradient or an asymmetry that the structure's symmetry forbids. Where it makes a site's atoms differ, the largest is given. An NQR line leaves out the hyperfine field of that order, which would split it.", "The remaining notes are on the crystal's structure and ground state.", "r²SCAN can choose the wrong magnetic order, or give one to a crystal that really has none."], "caution": "Some of these results are doubtful; see the notes after them.", "values": {"sites": {"Tl": {"Vzz_1e21_V_per_m2": -5.58, "asymmetry": 0.53}, "V1": {"Vzz_1e21_V_per_m2": -4.66, "asymmetry": 0.99, "isotope": "51V", "quadrupole_coupling_size_MHz": 5.85, "highest_NQR_line_MHz": 1.12}, "V2": {"Vzz_1e21_V_per_m2": 2.54, "asymmetry": 0.45, "Vzz_axis": "at 29° to its shortest bond (to S)", "isotope": "51V", "quadrupole_coupling_size_MHz": 3.19, "highest_NQR_line_MHz": 0.67}, "V3": {"Vzz_1e21_V_per_m2": 2.96, "asymmetry": 0.42, "Vzz_axis": "towards a neighbouring S", "isotope": "51V", "quadrupole_coupling_size_MHz": 3.72, "highest_NQR_line_MHz": 0.783}, "V4": {"Vzz_1e21_V_per_m2": 3.04, "asymmetry": 0.27, "Vzz_axis": "at 19° to its shortest bond (to S)", "isotope": "51V", "quadrupole_coupling_size_MHz": 3.82, "highest_NQR_line_MHz": 0.814}, "V5": {"Vzz_1e21_V_per_m2": 2.88, "asymmetry": 0.36, "Vzz_axis": "towards a neighbouring S", "isotope": "51V", "quadrupole_coupling_size_MHz": 3.63, "highest_NQR_line_MHz": 0.767}, "S1": {"Vzz_1e21_V_per_m2": 3.87, "asymmetry": 0.2, "isotope": "33S", "quadrupole_coupling_size_MHz": 6.49, "highest_NQR_line_MHz": 3.27}, "S2": {"Vzz_1e21_V_per_m2": -2.52, "asymmetry": 0.3, "isotope": "33S", "quadrupole_coupling_size_MHz": 4.23, "highest_NQR_line_MHz": 2.15}, "S3": {"Vzz_1e21_V_per_m2": -2.46, "asymmetry": 0.25, "isotope": "33S", "quadrupole_coupling_size_MHz": 4.13, "highest_NQR_line_MHz": 2.09}, "S4": {"Vzz_1e21_V_per_m2": -2.02, "asymmetry": 0.28, "isotope": "33S", "quadrupole_coupling_size_MHz": 3.4, "highest_NQR_line_MHz": 1.72}, "S5": {"Vzz_1e21_V_per_m2": -1.33, "asymmetry": 0.64, "isotope": "33S", "quadrupole_coupling_size_MHz": 2.23, "highest_NQR_line_MHz": 1.19}, "S6": {"Vzz_1e21_V_per_m2": -2.38, "asymmetry": 0.31, "isotope": "33S", "quadrupole_coupling_size_MHz": 4.0, "highest_NQR_line_MHz": 2.03}, "S7": {"Vzz_1e21_V_per_m2": -3.06, "asymmetry": 0.16, "isotope": "33S", "quadrupole_coupling_size_MHz": 5.14, "highest_NQR_line_MHz": 2.58}, "S8": {"Vzz_1e21_V_per_m2": 2.8, "asymmetry": 0.28, "isotope": "33S", "quadrupole_coupling_size_MHz": 4.7, "highest_NQR_line_MHz": 2.38}}}, "structure": {"cell": {"a": 17.69, "b": 3.495, "c": 8.598, "beta": 105.21}, "sites": [["Tl", "2a", 0, 0, 0], ["V", "2a", 0.1534, 0, 0.4715], ["V", "2a", 0.2067, 0, 0.8414], ["V", "2a", 0.4902, 0, 0.4981], ["V", "2a", 0.7841, 0, 0.1401], ["V", "2a", 0.8462, 0, 0.5097], ["S", "2a", 0.0718, 0, 0.6522], ["S", "2a", 0.2595, 0, 0.3322], ["S", "2a", 0.3328, 0, 0.0032], ["S", "2a", 0.4116, 0, 0.6785], ["S", "2a", 0.58, 0, 0.3169], ["S", "2a", 0.6586, 0, 0.9797], ["S", "2a", 0.7372, 0, 0.6525], ["S", "2a", 0.9214, 0, 0.3272]], "relaxed_in": "r²SCAN", "starting_structure": "a calculated one from the Materials Project"}, "ground_state": {"method": "r²SCAN", "program": "dft", "energy_above_hull_meV_per_atom": 0, "magnetic_order": "ferrimagnetic"}, "notes_on_the_results": {"notes": ["By Löwdin's projections, V1's d orbitals hold 3.66 electrons, and dxy + dx²−y² − (dxz + dyz)/2 − dz² is −0.30, with z along the axis of Vzz; V3's d orbitals hold 3.71 electrons, and dxy + dx²−y² − (dxz + dyz)/2 − dz² is +0.21, with z along the axis of Vzz; V4's d orbitals hold 3.72 electrons, and dxy + dx²−y² − (dxz + dyz)/2 − dz² is +0.22, with z along the axis of Vzz. These counts move charge from anions to cations, so they compare only between sites with like neighbours, and to about 0.03 electron. A positive imbalance makes Vzz more positive, but uneven p orbitals, which aren't counted, often outweigh it.", "Where the asymmetry is near 1, Vzz's sign and axis say little.", "The remaining notes are on the crystal's structure and ground state.", "The crystal's relaxation began in space group C2/m with 14 atoms in the primitive cell, and didn't keep that symmetry.", "Against the structure on which the magnetic orders were first compared, the lowest one's relaxation shifts atoms by up to 0.13 Å.", "Calculated moments can open a gap as narrow as this crystal's in one that is really a metal, as r²SCAN's do in TaSe₂, though a real gap may also be wider."]}, "run_times": {"this_property": ["r²SCAN single point with electric field gradients (14 atoms, 192 k-points, spin-polarised): 47 s on 16 vCPUs (AMD EPYC).", "r²SCAN single point (14 atoms, 192 k-points, spin-polarised): 59 s on 16 vCPUs (AMD EPYC).", "Together these used 28 vCPU-minutes."]}}